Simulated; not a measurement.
{"formula": "Ca2Ru3O8", "space_group": "C2/m", "property": "phonon spectrum", "method": {"name": "harmonic phonons by finite displacements in r²SCAN", "program": "The DFT code for the forces and phonopy 4.13 for the interpolation, with our own scripts for the force constants and sums", "known_error": "In our tests of r²SCAN on magnetic insulators, mostly with a U, the highest optical frequency at Γ, without any longitudinal shift, was typically 1% from the measured one and at worst 35% (17 crystals), and the entropy, which lacks the spins' part, up to 22% too low (4)."}, "notes": ["The force constants are from frozen waves at 8 distinct wavevectors, on a superlattice that is at least 10 Å across.", "Its magnetic state has less symmetry than its space group, as has any distortion that comes with it, which can split modes, and where it makes two kinds of one named point, the softer is listed.", "The LO–TO splitting is from Born charges and ε∞ found by perturbation theory with PBEsol+U, on the crystal as relaxed in PBEsol+U, with a U of 3.5 eV on Ru, so the longitudinal modes and the highest frequency are less sure than the rest.", "The optical frequencies at Γ are without the shift of the longitudinal modes.", "The sums over the modes are given whether or not the crystal survives to each temperature, and leave out anharmonicity, thermal expansion and the spins' part.", "An instability between the calculated wavevectors could be missed, as could a weak one to a uniform strain.", "The Debye temperature is that of a Debye spectrum with the same mean frequency, and can lie far from the usual one, which rests on the sound waves.", "Wavevectors q are in the reciprocal axes of the conventional cell.", "The remaining notes are on the crystal's structure and ground state.", "r²SCAN can choose the wrong magnetic order, or give one to a crystal that really has none."], "caution": "Some of these results are doubtful; see the notes after them.", "values": {"has_imaginary_modes": false, "highest_frequency_cm-1": 665, "optical_frequencies_at_gamma_cm-1": [133, 147, 168, 186, 194, 203, 213, 215, 216, 224, 248, 249, 289, 297, 334, 342, 356, 388, 395, 406, 438, 447, 450, 462, 476, 521, 524, 532, 547, 552, 555, 566, 570, 572, 602, 636], "highest_longitudinal_frequency_at_gamma_cm-1": 665, "frequencies_at_zone_boundary_cm-1": {"q = (1, 0, 1/2)": [55, 99, 119, 126, 128, 141, 165, 178, 191, 195, 212, 236, 245, 258, 272, 290, 310, 327, 353, 373, 378, 399, 412, 424, 429, 439, 470, 494, 502, 512, 533, 555, 555, 563, 585, 588, 595, 625, 641], "q = (1, 0, 0)": [61, 66, 123, 142, 143, 161, 166, 176, 186, 187, 210, 240, 255, 261, 264, 286, 292, 338, 348, 350, 383, 407, 412, 440, 440, 449, 451, 475, 507, 528, 536, 539, 552, 566, 575, 582, 607, 642, 654], "q = (0, 0, 1/2)": [73, 99, 117, 122, 133, 144, 163, 181, 187, 206, 227, 238, 241, 250, 274, 288, 301, 335, 354, 377, 385, 390, 418, 426, 435, 443, 478, 500, 516, 532, 533, 538, 554, 554, 563, 595, 599, 611, 623], "q = (1/2, 1/2, 1/2)": [77, 123, 127, 129, 143, 146, 171, 173, 187, 204, 225, 226, 227, 243, 273, 274, 277, 308, 350, 367, 382, 426, 428, 434, 447, 456, 468, 479, 505, 517, 539, 542, 542, 560, 570, 595, 604, 614, 624], "q = (1/2, 1/2, 0)": [81, 87, 99, 106, 154, 168, 186, 187, 202, 203, 222, 227, 232, 236, 258, 265, 285, 297, 358, 371, 378, 383, 421, 440, 446, 449, 458, 501, 521, 523, 537, 545, 560, 567, 572, 586, 606, 630, 631]}, "dispersion_cm-1": {"(ζ, 0, 0)": {"ζ = 0": [0, 0, 0, 133, 147, 169, 186, 195, 203, 213, 215, 216, 247, 248, 249, 297, 334, 334, 342, 356, 389, 395, 406, 438, 449, 450, 462, 476, 521, 524, 547, 550, 552, 555, 566, 570, 602, 636, 649], "ζ = 1/2*": [37, 47, 88, 138, 148, 166, 175, 180, 192, 198, 208, 236, 245, 254, 262, 295, 315, 334, 346, 353, 384, 406, 407, 439, 444, 450, 455, 475, 515, 526, 538, 542, 552, 566, 569, 577, 606, 639, 652], "ζ = 1": [61, 66, 123, 142, 143, 161, 166, 176, 186, 187, 210, 240, 255, 261, 264, 286, 292, 338, 348, 350, 383, 407, 412, 440, 440, 449, 451, 475, 507, 528, 536, 539, 552, 566, 575, 582, 607, 642, 654]}, "(0, ζ, 0)": {"ζ = 0": [0, 0, 0, 133, 148, 168, 186, 194, 203, 213, 215, 219, 224, 248, 249, 289, 297, 337, 342, 356, 388, 395, 406, 447, 447, 450, 462, 521, 524, 525, 532, 551, 552, 566, 570, 572, 602, 636, 645], "ζ = 1/2*": [73, 81, 108, 113, 141, 177, 183, 193, 202, 204, 216, 218, 234, 245, 257, 264, 283, 299, 358, 372, 376, 383, 421, 441, 447, 448, 458, 504, 511, 529, 533, 553, 556, 571, 571, 588, 605, 627, 630], "ζ = 1": [61, 66, 123, 142, 143, 161, 166, 176, 186, 187, 210, 240, 255, 261, 264, 286, 292, 338, 348, 350, 383, 407, 412, 440, 440, 449, 451, 475, 507, 528, 536, 539, 552, 566, 575, 582, 607, 642, 654]}, "(0, 0, ζ)": {"ζ = 0": [0, 0, 0, 133, 147, 168, 186, 195, 203, 213, 216, 218, 248, 249, 251, 294, 297, 334, 342, 356, 395, 397, 406, 438, 450, 451, 476, 490, 521, 524, 547, 552, 555, 565, 570, 570, 602, 636, 665], "ζ = 1/4*": [40, 51, 89, 133, 138, 154, 180, 181, 186, 216, 222, 229, 240, 247, 265, 292, 299, 330, 354, 364, 389, 394, 407, 437, 441, 462, 467, 486, 520, 527, 545, 546, 553, 554, 565, 585, 604, 632, 639], "ζ = 1/2": [73, 99, 117, 122, 133, 144, 163, 181, 187, 206, 227, 238, 241, 250, 274, 288, 301, 335, 354, 377, 385, 390, 418, 426, 435, 443, 478, 500, 516, 532, 533, 538, 554, 554, 563, 595, 599, 611, 623]}}, "density_of_states": {"bin_width_cm-1": 40, "percent_of_modes": [0, 3, 4, 7, 9, 8, 8, 5, 4, 6, 6, 8, 5, 10, 8, 7, 1]}, "mean_frequency_cm-1": 358, "mean_frequency_by_element_cm-1": {"Ca": 220, "Ru": 235, "O": 439}, "debye_temperature_of_the_mean_frequency_K": 688, "widest_gap_cm-1": 0, "zero_point_energy_meV_per_atom": 66.7, "vibrational_free_energy_meV_per_atom": {"50 K": 67, "100 K": 65, "200 K": 57, "298 K": 42, "600 K": -41, "1000 K": -207}, "vibrational_entropy_J_per_K_mol_atoms": {"50 K": 1.0, "100 K": 4.1, "200 K": 11.5, "298 K": 18.4, "600 K": 33.4, "1000 K": 45.5}, "isochoric_heat_capacity_J_per_K_mol_atoms": {"50 K": 2.3, "100 K": 7.0, "200 K": 14.9, "298 K": 19.1, "600 K": 23.2, "1000 K": 24.3}, "isochoric_specific_heat_at_298_K_J_per_g_K": 0.485, "mean_on_site_force_constant_N_per_m": {"Ca": 126, "Ru": 457, "O": 201}, "rms_displacement_along_one_axis_at_298_K_Å": null, "rms_displacement_along_one_axis_at_0_K_Å": {"Ca": 0.047, "Ru": 0.033, "O": 0.055}, "rms_displacement_by_axis_at_298_K_Å": null}, "structure": {"cell": {"a": 11.111, "b": 6.291, "c": 5.067, "beta": 110.21}, "sites": [["Ca", "4i", 0.2776, 0, 0.8402], ["Ru", "2a", 0, 0, 0], ["Ru", "4h", 0, 0.258, 0.5], ["O", "4i", 0.0982, 0, 0.4168], ["O", "4i", 0.4013, 0, 0.5588], ["O", "8j", 0.1086, 0.2183, 0.9]], "relaxed_in": "r²SCAN", "starting_structure": "a calculated one from the Alexandria database"}, "ground_state": {"method": "r²SCAN", "program": "dft", "energy_above_hull_meV_per_atom": 35, "magnetic_order": "antiferromagnetic"}, "notes_on_the_results": {"notes": ["The zone's boundary is listed only where a wave doubles the cell. The softest mode there has 66% of its kinetic energy on Ru and 30% on O, and moves the atoms mostly along b.", "The spectrum has no gap wider than 6 cm⁻¹.", "In the interpolation, a few waves near zero frequency give 13% of the atoms' mass-weighted mean square displacement when warm. So the displacements at 298 K are unsettled and may be far off, and those at 0 K and the sums at 50 to 200 K are less sure than the rest.", "The forces are those of its calculated antiferromagnetic order at 0 K.", "The dispersion's lines are in the reciprocal axes of the conventional cell, and run from Γ up to the wave that doubles the primitive cell. A point with * is interpolated, which is least sure for the lowest branches, and can make a real mode imaginary. At ζ = 0 the longitudinal modes have their shift for that direction. The moments make some equivalent directions unlike. Each line is only one of those, and its indices don't say which. Here the interpolation may well make the lowest modes too soft.", "The remaining notes are on the crystal's structure and ground state.", "Without a U, the gap in r²SCAN of a compound with moments on an open d shell can be several times too narrow.", "The ground state leaves out spin–orbit coupling, which is strong on Ru, and can change or remove the moments, and with them the order and any gap."]}, "run_times": {"this_property": ["r²SCAN single point, 190 runs (spin-polarised): from 48 s (26 atoms, 192 k-points) to 4.8 min (52 atoms, 96 k-points) on 16 vCPUs, summing to 6.8 h.", "PBEsol+U single point, 3 runs (26 atoms, spin-polarised): from 9 s (30 k-points) to 43 s (140 k-points) on 16 vCPUs (AMD EPYC), summing to 63 s.", "PBEsol+U search for the lowest filling of the orbitals (26 atoms, 12 k-points, spin-polarised, light settings): 2.7 min on 4 vCPUs (AMD EPYC).", "PBEsol+U relaxation (26 atoms, 30 k-points, spin-polarised, 6 steps): 19 s on 16 vCPUs (AMD EPYC).", "PBEsol+U single point with band energies, 3 runs (26 atoms, 140 k-points, spin-polarised): from 38 s (bands at 15 k-points) to 50 s (bands at 135 k-points) on 16 vCPUs (AMD EPYC), summing to 2.1 min.", "PBEsol+U DFPT permittivity and Born charges with their ground state (26 atoms, 80 k-points, 320-point k-mesh for the field's response in a reduced basis, spin-polarised): 14 min on 32 vCPUs (AMD EPYC).", "phonopy, phonon spectrum and thermal properties from given force constants (13 atoms): 21 s on 4 vCPUs (Intel Xeon).", "phonopy, phonon density of states from given force constants (13 atoms): 9 s on 4 vCPUs (Intel Xeon).", "phonopy, phonon dispersion from given force constants (13 atoms): 2 s on 4 vCPUs (Intel Xeon).", "Together these used 117 vCPU-hours."]}}